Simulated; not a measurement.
{"formula": "Fr2O", "space_group": "R-3m", "property": "spin–orbit splittings at the band edges", "method": {"name": "r²SCAN with spin–orbit coupling", "program": "dft", "known_error": "In our tests on 11 semiconductors with no atom heavier than tellurium, r²SCAN's split-off energies were typically 5% under the measured ones (in Carrier and Wei, arXiv:cond-mat/0403409), while its gaps are usually too narrow, and its spin splittings have had only one test against measurement (Sakano et al., arXiv:1205.3005)."}, "notes": ["The bands, and so the gap, were made self-consistent with spin–orbit coupling, with no atom moved.", "The crystal has an inversion, which with time reversal keeps every level twofold, so no band's spins are split.", "Coordinates of k are in the reciprocal axes of the conventional cell.", "The remaining notes are on the crystal's structure and ground state.", "Nearly all the compounds of Fr from which the hull is built are copies of like elements' compounds, so a missing competing phase is likelier than usual."], "caution": "The crystal's structure or ground state is in some doubt; see the notes after the results.", "values": {"r²SCAN_gap_without_the_coupling_eV": 1.12, "r²SCAN_gap_with_the_coupling_eV": 1.07, "valence_top_at": "zone-boundary point k = (0.5, 0, 0.5)", "conduction_bottom_at": "Γ", "valence_spin_splitting_meV": 0, "valence_spin_splitting_coefficient_α_eV_Å": 0, "conduction_spin_splitting_meV": 0, "conduction_spin_splitting_coefficient_α_eV_Å": 0}, "structure": {"cell": {"a": 4.163, "c": 20.731}, "sites": [["Fr", "6c", 0, 0, 0.2561], ["O", "3a", 0, 0, 0]], "relaxed_in": "r²SCAN+rVV10", "starting_structure": "a guess, made by putting other elements into another crystal's structure, with its cell estimated from like compounds, by learned potentials and a fit to DFT's volumes"}, "ground_state": {"method": "r²SCAN+rVV10", "program": "dft", "energy_above_hull_meV_per_atom": 0, "magnetic_order": "none"}, "notes_on_the_results": {"notes": ["Without the coupling, neither edge is a threefold level that lies clear of the other bands, so no split-off energy is given.", "The remaining notes are on the crystal's structure and ground state.", "At its size, the gap in r²SCAN+rVV10 is typically 20 to 40% too narrow, by our tests, and can be under half the real one."]}, "run_times": {"this_property": ["r²SCAN single point, 2 runs (3 atoms): 4 s (108 k-points) and 7 s (392 k-points) on 4 vCPUs (AMD EPYC).", "r²SCAN single point with band energies, 3 runs (3 atoms, 108 k-points): from 4 s (bands at 11 k-points) to 6 s (bands at 68 k-points) on 4 vCPUs (AMD EPYC), summing to 15 s.", "r²SCAN+SOC single point with band energies (3 atoms, 108 k-points, with a search for the band edges over many further k-points): 55 s on 4 vCPUs (AMD EPYC).", "Together these used 5.4 vCPU-minutes."]}}